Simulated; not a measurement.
{"formula": "Li4Am(BO3)2", "space_group": "P4_2/mnm", "property": "relaxed structure and formation energy", "method": {"name": "r²SCAN", "program": "dft", "known_error": "On compounds of Pa to Cm in our tests, with or without rVV10, it missed over 50 measured formation enthalpies by 0.07 to 0.08 eV per atom and 147 volumes by 2.2% on average."}, "notes": ["DFT took every step of the relaxation. No distortion of lower symmetry was looked for, except any that an order of spins or orbitals brings, so the crystal may be unstable against one.", "The values with spin–orbit coupling rest on a further run, with no atom moved and the spins started along c. All the others leave it out. With Pa to Cm we haven't tested the coupling's effect on the formation energy against measurement, and it can differ much between functionals and between programs.", "The hull is built from a list of measured and predicted phases of these elements, in the same method. Most of those were relaxed by a learned potential and then loosely by DFT, which in a few left the potential's cell as it was.", "In our tests the cohesive energies of Th to Cm missed by up to 1 eV per atom.", "The density takes Am's mass number as 243.", "A label such as O1 counts that element's sites, in the structure's order.", "Nearly all the compounds of Am from which the hull is built are copies of like elements' compounds, so a missing competing phase is likelier than usual.", "A partly filled 5f shell has several states in r²SCAN, and a calculation can end in one that is up to 0.1 eV per atom above the lowest, with another gap and another ranking of the magnetic orders. In our tests against measurement, r²SCAN bound trivalent americium too weakly, by about 0.8 eV for each Am atom, and tetravalent by 0.4. So it can make americium divalent where it really isn't.", "The moments on americium are the spins alone, without the orbital moment. In trivalent americium, the usual kind, the orbital moment cancels the spin, so americium may really have no moment.", "Americium has no stable isotope, so this crystal is radioactive.", "With spin–orbit coupling a gap in r²SCAN is usually too narrow, so it needn't be nearer the real one than the gap without.", "r²SCAN can choose the wrong magnetic order, or give one to a crystal that really has none."], "caution": "Some of these results are doubtful; see the notes after them.", "values": {"formation_energy_eV_per_atom": -2.519, "energy_above_hull_meV_per_atom": 30, "cohesive_energy_eV_per_atom": 5.44, "band_gap_eV": 0.26, "gap_is_direct": false, "least_direct_gap_eV": 0.28, "density_g_per_cm3": 4.68, "volume_Å3_per_atom": 10.61, "magnetic_order": "ferromagnetic", "kind_of_order_is_decided_in_this_method": false, "net_moment_μB_per_formula_unit": 7.0, "formation_energy_with_spin_orbit_eV_per_atom": -2.509, "band_gap_with_spin_orbit_eV": 0.0, "dimensions_of_bonding": 3, "is_polar": false, "nearest_neighbours_Å": {"B–O": 1.38, "Li–O": 1.94, "Am–O": 2.49}, "neighbours": {"Li": "4 O (2 at 1.94, 1 at 1.95 and 1 at 2.04 Å) [LiO₄, with angles of 73, 105, 118 and 121°]", "Am": "8 O (4 at 2.49 and 4 at 2.78 Å), 8 Li at 3.25 Å and 2 Am at 3.38 Å", "B": "3 O at 1.38 Å", "O1": "1 B at 1.38 Å, 2 Li at 1.95 Å and 2 Am at 2.49 Å", "O2": "1 B at 1.38 Å, 3 Li (2 at 1.94 and 1 at 2.04 Å) and 1 Am at 2.78 Å"}, "shortest_distances_of_other_pairs_Å": {"Li–Li": 2.98}, "lowest_mixture_of_other_formulas": [{"formula": "Li3BO3", "space_group": "P2_1/c", "share_of_atoms": 0.718, "formation_energy_eV_per_atom": -2.42, "structure_is_from": "the Materials Project"}, {"formula": "AmBO3", "space_group": "Cmcm", "share_of_atoms": 0.146, "formation_energy_eV_per_atom": -3.038, "structure_is_by_analogy": true}, {"formula": "Am2O3", "space_group": "Ia-3", "share_of_atoms": 0.11, "formation_energy_eV_per_atom": -3.215}, {"formula": "AmB6", "space_group": "Pm-3m", "share_of_atoms": 0.026, "formation_energy_eV_per_atom": -0.5, "structure_is_by_analogy": true}], "energy_above_that_mixture_meV_per_atom": 30}, "structure": {"cell": {"a": 9.026, "c": 3.384}, "sites": [["Li", "8i", 0.1925, 0.4974, 0], ["Am", "2a", 0, 0, 0], ["B", "4f", 0.2481, 0.2481, 0], ["O", "4f", 0.3564, 0.3564, 0], ["O", "8i", 0.1014, 0.2911, 0]], "relaxed_in": "r²SCAN", "before_relaxation": {"source": "a guess, made by putting other elements into another crystal's structure, with its cell estimated from like compounds, by learned potentials and a fit to DFT's volumes", "space_group": "Pnnm", "cell": {"a": 8.289, "b": 9.288, "c": 3.56}, "sites": [["Li", "4g", 0.1688, 0.459, 0], ["Li", "4g", 0.4798, 0.7962, 0], ["Am", "2a", 0, 0, 0], ["B", "4g", 0.223, 0.7185, 0], ["O", "4g", 0.0653, 0.6696, 0], ["O", "4g", 0.2615, 0.8642, 0], ["O", "4g", 0.3484, 0.6194, 0]]}}, "notes_on_the_results": {"notes": ["The crystal's relaxation began in space group Pnnm with 26 atoms in the primitive cell, and ended within 0.03 Å of the higher symmetry of space group P4_2/mnm.", "Through its 4 O, Li shares edges with 2 Am and 1 B, and corners with 7 Li (Li–O–Li 97 to 171°), 1 Am and 2 B. Through its 8 O, Am shares edges with 8 Li, 2 Am and 2 B, and corners with 4 Li and 4 B. Through its 3 O, B shares edges with 2 Li and 1 Am, and corners with 4 Li and 2 Am.", "The formation energy is relative to bcc Li, distorted double hcp Am (antiferromagnetic in r²SCAN, unlike the real metal), α-rhombohedral B and O₂ molecules.", "No other structure of this formula was found to lie lower.", "The magnetic order is undecided, since the lowest states are too close to rank with confidence.", "The band gap is indirect, from R to X. Both edges of the gap belong to the majority spin. The least direct gap within one spin lies at a point near k = (0.3, 0.3, 0). r²SCAN puts the filled 5f levels of americium too high and the empty ones too low, so the real gap may be much wider than r²SCAN's, as it was by 1.5 to 2 eV in our tests of three dioxides. Here k is in the reciprocal axes of the conventional cell.", "With spin–orbit coupling it has no gap, as the valence and conduction bands, of both spins together, overlap by at least 0.03 eV."]}, "run_times": {"relaxation_and_ground_state": ["r²SCAN single point (26 atoms, 40 k-points, spin-polarised): 65 s on 4 vCPUs (Intel Xeon).", "r²SCAN single point, 15 runs (spin-polarised): from 10 s (26 atoms, 80 k-points, light settings) to 2.0 min (104 atoms, 24 k-points, light settings) on 16 vCPUs, summing to 10 min.", "r²SCAN relaxation, 9 runs (spin-polarised): from 51 s (26 atoms, 128 k-points, 2 steps) to 5.9 min (26 atoms, 144 k-points, 14 steps) on 16 vCPUs, summing to 26 min.", "r²SCAN single point with band energies, 3 runs (26 atoms, spin-polarised): from 26 s (40 k-points, bands at 15 k-points) to 1.7 min (128 k-points, bands at 112 k-points) on 16 vCPUs (Intel Xeon), summing to 3.2 min.", "r²SCAN+SOC single point with band energies (26 atoms, 40 k-points, bands at 15 k-points): 3.9 min on 16 vCPUs (Intel Xeon).", "Together these used 12 vCPU-hours."]}}